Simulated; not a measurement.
{"formula": "Hf8Ni3Ag", "space_group": "P4/mmm", "property": "electric field gradients and quadrupole couplings", "method": {"name": "r²SCAN", "program": "our DFT code", "known_error": "In our tests on 74 crystals, none a known magnet or with a U, 83 quadrupole couplings lay typically 10% from the measured ones, but small ones can be far off, and in four salts with nearly degenerate d orbitals Fe's Mössbauer splittings were mostly 1.6 to 3 times too large."}, "notes": ["The gradients are for atoms at rest. Vzz is the tensor's principal value of largest size. A coupling is the size of eQVzz/h, for the isotope's tabulated quadrupole moment Q (Stone, IAEA, INDC(NDS)-0833, 2021). A site's number counts its element's sites in the structure's order.", "Spin–orbit coupling is left out, which can move the gradients at and beside Hf. In our tests it moved some heavy elements' by next to nothing, and Bi's in Bi₂Se₃ by over half.", "The gradients are those of the magnetic state, whose order, uneven filling of the orbitals or slight distortion can give a site a gradient or an asymmetry that the structure's symmetry forbids. Where it makes a site's atoms differ, the largest is given. An NQR line leaves out the hyperfine field of that order, which would split it."], "caution": "Some of these results are doubtful; see the notes after them.", "values": {"sites": {"Hf1": {"Vzz_1e21_V_per_m2": 6.78, "asymmetry": 0.0, "Vzz_axis": "along c", "isotope": "177Hf", "quadrupole_coupling_size_MHz": 552, "highest_NQR_line_MHz": 118}, "Hf2": {"Vzz_1e21_V_per_m2": 4.9, "asymmetry": 0.0, "Vzz_axis": "along c", "isotope": "177Hf", "quadrupole_coupling_size_MHz": 399, "highest_NQR_line_MHz": 85.5}, "Hf3": {"Vzz_1e21_V_per_m2": 7.08, "asymmetry": 0.0, "Vzz_axis": "along c", "isotope": "177Hf", "quadrupole_coupling_size_MHz": 577, "highest_NQR_line_MHz": 124}, "Hf4": {"Vzz_1e21_V_per_m2": 6.64, "asymmetry": 0.0, "Vzz_axis": "along c", "isotope": "177Hf", "quadrupole_coupling_size_MHz": 541, "highest_NQR_line_MHz": 116}, "Ni1": {"Vzz_1e21_V_per_m2": -1.29, "asymmetry": 0.0, "isotope": "61Ni", "quadrupole_coupling_size_MHz": 5.06, "highest_NQR_line_MHz": 2.53}, "Ni2": {"Vzz_1e21_V_per_m2": -1.32, "asymmetry": 0.0, "isotope": "61Ni", "quadrupole_coupling_size_MHz": 5.17, "highest_NQR_line_MHz": 2.58}, "Ag": {"Vzz_1e21_V_per_m2": -5.71, "asymmetry": 0.0}}}, "structure": {"cell": {"a": 3.179, "c": 21.878}, "sites": [["Hf", "2g", 0, 0, 0.1682], ["Hf", "2g", 0, 0, 0.3147], ["Hf", "2h", 0.5, 0.5, 0.0733], ["Hf", "2h", 0.5, 0.5, 0.409], ["Ni", "1a", 0, 0, 0], ["Ni", "2h", 0.5, 0.5, 0.2424], ["Ag", "1b", 0, 0, 0.5]], "relaxed_in": "r²SCAN", "starting_structure": "a calculated one, made by putting other elements into a structure from the Materials Project or the Crystallography Open Database and relaxing it with the learned potential PET-OMat"}, "ground_state": {"method": "r²SCAN", "program": "our DFT code", "energy_above_hull_meV_per_atom": 40, "magnetic_order": "antiferromagnetic", "kind_of_order_is_decided_in_this_method": false}, "notes_on_the_results": {"notes": ["The gradient at Ni1 and Ni2 is less sure than the known error says. In our repeats of gradients over 0.3 × 10²¹ V/m² that passed our other checks, our DFT code's and VASP's sizes differed by over a quarter at 17 of 48 sites of Ni and 12 of 44 of Ir, against 4% of all others.", "At Ni1, Ni2 and Ag, a coarser mesh of k-points may change the gradient by up to a quarter, or by 0.04 × 10²¹ V/m² where it is small.", "The remaining notes are on the crystal's structure and ground state.", "The magnetic order is undecided, since the lowest states are too close to rank with confidence. Only some starts reach its moments, and DFT often gives such a metal moments that the real one lacks, so this one's may not be real."]}, "run_times": {"this_property": ["Our DFT code, r²SCAN single point with electric field gradients, 2 runs (24 atoms, spin-polarised): 2.8 min (392 k-points) and 3.5 min (256 k-points) on 16 vCPUs."]}}